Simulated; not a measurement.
{"formula": "K2Cd(SeCN)4·2H2O", "space_group": "C2/c", "property": "lattice thermal conductivity", "of": {"temperature_K": 300}, "method": {"name": "the phonons' Boltzmann equation with three-phonon, four-phonon and isotope scattering, and wave-like tunnelling between branches, on forces from r²SCAN+rVV10", "program": "The DFT code, phono3py 4.13 and FourPhonon 1.3, with our own scripts for the force constants", "known_error": "In our tests near 300 K, some in PBEsol, crystals that were too anharmonic for this method or had imaginary modes came out at 0.3 to 4 times the measured value."}, "notes": ["An element's sites are numbered in the order in which the structure lists them.", "Wavevectors q are in the reciprocal axes of the conventional cell.", "The remaining notes are on the crystal's structure and ground state.", "The gap in r²SCAN+rVV10 is typically 20 to 30% too narrow, by our tests."], "caution": "Some of these results are doubtful; see the notes after them.", "values": {"conductivity_W_per_m_K": null}, "structure": {"cell": {"a": 21.472, "b": 4.297, "c": 17.79, "beta": 112.39}, "sites": [["K", "8f", 0.1777, 0.0718, 0.0536], ["Cd", "4e", 0, 0.5474, 0.25], ["C", "8f", 0.0624, 0.325, 0.6025], ["C", "8f", 0.1558, 0.3494, 0.386], ["O", "8f", 0.2389, 0.3404, 0.7878], ["N", "8f", 0.1101, 0.4311, 0.5958], ["N", "8f", 0.1861, 0.4564, 0.4499], ["H", "8f", 0.1907, 0.3589, 0.7717], ["H", "8f", 0.2458, 0.1486, 0.7609], ["Se", "8f", 0.0095, 0.1469, 0.885], ["Se", "8f", 0.1098, 0.1831, 0.2866]], "relaxed_in": "r²SCAN+rVV10", "starting_structure": "a measured one from the Crystallography Open Database"}, "ground_state": {"method": "r²SCAN+rVV10", "program": "dft", "energy_above_hull_meV_per_atom": 232, "magnetic_order": "none"}, "notes_on_the_results": {"notes": ["The conductivity isn't settled, since the calculation gives its phonons a mean width of 40.6% of their frequencies, counting none as over 100%, which is too wide for the method, whose limit is 8%. That width may be the method's error, since the crystal has stiff bonds, with phonons up to 3726 cm⁻¹, and where such bonds swing, as in a molecular ion, this method can overstate four-phonon scattering. Without four-phonon scattering, whose calculated rates are unsure once they are so high, the mean width would be 4.7%. The fitted force constants give no imaginary phonon.", "The solution itself came to 1.18 W/(m K), as a mean over directions. That and the figures below may be far off, and count as no values. In our tests, crystals that were too anharmonic mostly came out at 0.4 to 0.9 times their measured conductivities, but CuI at 4 times. The force constants were fitted to the forces in 70 randomly displaced supercells, with Born charges found by perturbation theory with r²SCAN.", "By direction, the solution came to 1.91 W/(m K) along a, 0.75 along b and 0.85 along c, and its principal values are 0.75, 0.81 and 1.97. The lowest lies along b.", "The heat capacity is 1.64 MJ/(m³ K). In displacements as large as classical thermal motion's, the cubic forces are 21% of the harmonic ones. The strongest bonds set that figure, which says little of a loosely held atom. Over all the modes, most of which carry little heat, the phonons' widths are on average 40.6% of their frequencies, and would be 4.7% without four-phonon scattering. Four-phonon collisions make 69% of the scattering of those that carry the heat.", "Half of the heat is carried by phonons below 27 cm⁻¹, and nine tenths below 307, in a spectrum that reaches 3726 and whose widest gap runs from 2158 to 3097. Half is carried by free paths of over 1.2 nm, in modes that hold 1.3% of the heat capacity. Half is carried by phonons that are faster than 1.3 km/s, and half by those that live longer than 1.3 ps. These medians follow whichever modes still carry the heat, so more scattering can raise them. Those figures are of the mean over directions. In the worst one, half of the heat is carried by modes that hold 1.5% of the heat capacity, and the carriers' velocities have a median component that way of 1.1 km/s, and their lifetimes a median of 0.90 ps. In the best, those are 0.23%, 1.00 km/s and 2.1 ps.", "By frequency, in steps of 100 cm⁻¹ from zero, the shares of the heat are 81, 6, 3, 5, 0, 0, 0 and 2%, with 4% above 800. By branch, counted from the lowest at each wavevector, the first 6 carry 14, 17, 13, 7, 9 and 3%, and the other 120 together 36%.", "These are the 8 modes with the largest shares of the heat on this mesh of 126 wavevectors, each with its number of equivalent wavevectors, its frequency, speed and lifetime, and their joint share: branch 3 at q = (1/3, 0, 0), ×2, 16 cm⁻¹, 2.5 km/s, 4.8 ps, 3.9%; branch 3 at q = (0, 1/7, 1/3), ×4, 23 cm⁻¹, 1.6 km/s, 2.4 ps, 2.9%; branch 2 at q = (1/3, 1/7, 0), ×4, 19 cm⁻¹, 1.4 km/s, 2.6 ps, 2.6%; branch 2 at q = (1/3, 0, 0), ×2, 9 cm⁻¹, 1.8 km/s, 6.2 ps, 2.5%; branch 4 at q = (0, 1/7, 0), ×2, 26 cm⁻¹, 1.9 km/s, 1.9 ps, 2.3%; branch 5 at q = (0, 0, 1/3), ×2, 19 cm⁻¹, 2.3 km/s, 2.0 ps, 1.9%; branch 1 at q = (1/3, 0, 0), ×2, 8 cm⁻¹, 1.5 km/s, 5.9 ps, 1.8%; branch 1 at q = (1/3, 1/7, 0), ×4, 15 cm⁻¹, 1.3 km/s, 2.1 ps, 1.7%. The modes nearest Γ also stand for the longer waves that the mesh misses, so their shares, and those of the lowest frequencies, depend on the mesh. The four-phonon rates are sampled at random, so the lifetime and share of a mode that is scattered mostly that way can be far off.", "It would be 20% higher without four-phonon scattering, the same with one isotope of each element, and the same by relaxation times. Tunnelling between modes gives 94% of it, or 1.1 W/(m K), which is left out of the shares of the heat above. In grains of 100 nm, whose walls scatter every phonon, it is 1.17 W/(m K), or 99% as much. That includes 1.1 W/(m K) of tunnelling, which was calculated again with the walls' scattering added to the modes' widths. Of the heat in those grains, tunnelling aside, half is carried below 28 cm⁻¹ and nine tenths below 307, and the lowest three branches carry 44%. With tunnelling, the conductivity within such a grain is 1.91 W/(m K) along a, 0.75 along b and 0.84 along c. Tunnelling isn't calculated again for the mean values without four-phonon scattering and with one isotope of each element, but is held at 1.1 W/(m K).", "By the fitted force constants, the lowest optical mode at Γ is 19 cm⁻¹, moving the atoms mostly along b, with 52% of its kinetic energy on Se (29% on Se2 and 23% on Se1) and 37% on Cd; and the lowest mode of the waves that double the cell, at q = (0, 0, 1/2), is 11 cm⁻¹, with 52% of its kinetic energy on Se (27% on Se2 and 25% on Se1) and 19% on Cd. Under 40 cm⁻¹ the fit can be off by tens of cm⁻¹, and can hide a weak instability. A mode can be low because its atoms are heavy, so these shares needn't show which atom is held most loosely.", "At 300 K its phonons are strongly damped. Heat then also shifts their frequencies, which is left out, and can change the value by a third or more. The widths and the four-phonon share may be too high, and the conductivity too low, since the crystal has stiff bonds, with phonons up to 3726 cm⁻¹, and where such bonds swing, as in a molecular ion, this method can overstate four-phonon scattering. Hydrogen's zero-point motion is large, and its effect on the force constants is left out. In our test, r²SCAN gave LiH 1.5 times its measured conductivity, and NaH 3 times a pressed pellet's.", "In its harmonic spectrum, by frozen waves, a mode at Γ or on the zone's boundary is too soft, beside the calculation's noise, to be sure of its frequency or that it's real."]}, "run_times": {"this_property": ["Drawing of randomly displaced supercells: 4 s on 4 vCPUs (AMD EPYC).", "r²SCAN+rVV10 single point, 74 runs: from 12 s (126 atoms, 1 k-point) to 1.9 min (210 atoms, 3 k-points) on 16 vCPUs (Intel Xeon), summing to 54 min.", "r²SCAN DFPT permittivity and Born charges with their ground state (42 atoms, 20 k-points, further k-points of its own for the field's response): 84 s on 16 vCPUs (Intel Xeon).", "phono3py and FourPhonon, phonon Boltzmann transport with three-phonon scattering and randomly sampled four-phonon processes, after a fit of force constants to given forces (42 atoms, 126 three-phonon q-points): 19 min on 16 vCPUs (AMD EPYC).", "Together these used 20 vCPU-hours."]}}